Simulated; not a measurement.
{"formula": "Ta5W4Fe", "space_group": "P4/mmm", "property": "altermagnetism and spin splitting", "method": {"name": "r²SCAN", "program": "dft", "known_error": "Its classing of a given order agreed with a second analysis for all 137 antiferromagnets in our tests, so it is as sure as the calculated order and structure."}, "notes": ["The values leave out spin–orbit coupling.", "The remaining notes are on the crystal's structure and ground state.", "r²SCAN puts the magnetic metals Cr, Fe and Co too low in energy beside many of their compounds, so one that has been made can seem unstable, most of all where that element is among its competing phases.", "r²SCAN can give a metal moments that are too large, or that the real one lacks, and can choose the wrong order."], "caution": "The crystal's structure or ground state is in some doubt; see the notes after the results.", "values": {"is_altermagnet": false, "largest_spin_moment_within_a_sphere_μB": 1.75}, "structure": {"cell": {"a": 3.207, "c": 15.907}, "sites": [["Ta", "1a", 0, 0, 0], ["Ta", "2g", 0, 0, 0.2041], ["Ta", "2g", 0, 0, 0.4059], ["W", "2h", 0.5, 0.5, 0.1016], ["W", "2h", 0.5, 0.5, 0.3056], ["Fe", "1d", 0.5, 0.5, 0.5]], "relaxed_in": "r²SCAN", "starting_structure": "a calculated one from the Alexandria database"}, "ground_state": {"method": "r²SCAN", "program": "dft", "energy_above_hull_meV_per_atom": 23, "magnetic_order": "antiferromagnetic", "kind_of_order_is_decided_in_this_method": false}, "notes_on_the_results": {"notes": ["In the calculated order, spins are parallel out to 14.34 Å, and opposed in all of the Fe–Fe pairs at 15.91 Å and in none at 16.03 Å. The real crystal's pattern can be another.", "It isn't an altermagnet, since a translation takes one spin's atoms to the other's, which makes the two spins' bands the same at every k-point. None of the orders that were searched is one.", "The remaining notes are on the crystal's structure and ground state.", "The magnetic order is undecided, since the lowest states are too close to rank with confidence."]}}